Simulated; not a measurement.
{"formula": "Nd3Te4", "space_group": "I-43d", "property": "phonon spectrum", "method": {"name": "harmonic phonons by finite displacements in r²SCAN+rVV10", "program": "Our DFT code for the forces and phonopy 4.13 for the interpolation, with our own scripts for the force constants and sums", "known_error": "In our tests on crystals that r²SCAN makes metals without moments, the entropy at 298 K was typically 2% from the measured one and at worst 13% too low (13 crystals), the highest optical frequency at Γ, without any longitudinal shift, typically 4% and at worst 14% (14), and the zone's boundary wasn't tested."}, "notes": ["The force constants are from frozen waves at 3 distinct wavevectors, on a superlattice that is at least 16 Å across.", "The electrons are smeared by 0.15 eV, which weakens any anomaly that comes from the Fermi surface.", "The sums over the modes are given whether or not the crystal survives to each temperature, and leave out anharmonicity, thermal expansion and the electrons' part.", "The sums also lack the part of the 4f electrons that are held in the core.", "The k-points can move a metal's low modes far: in our tests a denser mesh raised one by half in one metal, and made a large imaginary one real in another.", "An instability that the Fermi surface causes between the calculated wavevectors could be missed, as could a weak one to a uniform strain.", "The Debye temperature is that of a Debye spectrum with the same mean frequency, and can lie far from the usual one, which rests on the sound waves.", "The dispersion's lines are in the reciprocal axes of the conventional cell, and run from Γ up to the wave that doubles the primitive cell. A point with * is interpolated, which is least sure for the lowest branches, and can make a real mode imaginary.", "Our tests of these vibrations against measurement had no crystal with a partly filled 4f shell in the core.", "The values leave out spin–orbit coupling.", "The remaining notes are on the crystal's structure and ground state.", "Nd is calculated as trivalent, with its 4f electrons held in the core, so their moment and levels are left out. Its PAW file is pslibrary's, regenerated with an added f projector that was set by agreement with VASP.", "The ground state's values with spin–orbit coupling are our DFT code's without it, plus the changes that VASP finds in r²SCAN, since our DFT code can't add it with our PAW files that hold 4f electrons in the core."], "values": {"has_imaginary_modes": false, "highest_frequency_cm-1": 137, "optical_frequencies_at_gamma_cm-1": [40, 40, 61, 61, 61, 61, 61, 61, 67, 67, 67, 68, 68, 68, 71, 95, 104, 104, 104, 108, 108, 108, 118, 118, 118, 123, 123, 123, 123, 123, 126, 126, 126, 126, 130, 130, 130, 134, 134], "frequencies_at_zone_boundary_cm-1": {"N": [33, 33, 45, 45, 52, 52, 57, 57, 60, 60, 65, 65, 69, 69, 70, 70, 76, 76, 94, 94, 96, 96, 100, 100, 103, 103, 114, 114, 115, 115, 122, 122, 124, 124, 130, 130, 133, 133, 135, 135, 137, 137], "H": [42, 42, 42, 42, 47, 47, 47, 47, 47, 47, 60, 60, 74, 74, 74, 74, 74, 74, 109, 109, 109, 109, 109, 109, 113, 113, 113, 113, 118, 118, 118, 118, 118, 118, 121, 121, 132, 132, 132, 132, 132, 132]}, "dispersion_cm-1": {"(ζ, 0, 0)": {"ζ = 0": [0, 0, 0, 40, 40, 61, 61, 61, 61, 61, 61, 67, 67, 67, 68, 68, 68, 71, 95, 104, 104, 104, 108, 108, 108, 118, 118, 118, 123, 123, 123, 123, 123, 126, 126, 126, 126, 130, 130, 130, 134, 134], "ζ = 1/2*": [27, 27, 39, 49, 49, 50, 51, 58, 60, 60, 64, 64, 64, 68, 70, 72, 72, 81, 95, 96, 96, 96, 106, 112, 112, 112, 114, 116, 116, 119, 119, 121, 123, 125, 126, 127, 127, 133, 133, 133, 135, 137], "ζ = 1": [42, 42, 42, 42, 47, 47, 47, 47, 47, 47, 60, 60, 74, 74, 74, 74, 74, 74, 109, 109, 109, 109, 109, 109, 113, 113, 113, 113, 118, 118, 118, 118, 118, 118, 121, 121, 132, 132, 132, 132, 132, 132]}, "(ζ, ζ, 0)": {"ζ = 0": [0, 0, 0, 40, 40, 61, 61, 61, 61, 61, 61, 67, 67, 67, 68, 68, 68, 71, 95, 104, 104, 104, 108, 108, 108, 118, 118, 118, 123, 123, 123, 123, 123, 126, 126, 126, 126, 130, 130, 130, 134, 134], "ζ = 1/4*": [19, 25, 39, 42, 46, 55, 57, 58, 60, 61, 63, 65, 67, 67, 69, 70, 72, 75, 94, 98, 99, 100, 103, 107, 110, 113, 113, 116, 117, 120, 121, 123, 124, 125, 126, 129, 131, 132, 133, 133, 135, 135], "ζ = 1/2": [33, 33, 45, 45, 52, 52, 57, 57, 60, 60, 65, 65, 69, 69, 70, 70, 76, 76, 94, 94, 96, 96, 100, 100, 103, 103, 114, 114, 115, 115, 122, 122, 124, 124, 130, 130, 133, 133, 135, 135, 137, 137]}, "(ζ, ζ, ζ)": {"ζ = 0": [0, 0, 0, 40, 40, 61, 61, 61, 61, 61, 61, 67, 67, 67, 68, 68, 68, 71, 95, 104, 104, 104, 108, 108, 108, 118, 118, 118, 123, 123, 123, 123, 123, 126, 126, 126, 126, 130, 130, 130, 134, 134], "ζ = 1/2*": [35, 35, 55, 55, 55, 55, 56, 56, 65, 65, 65, 65, 66, 66, 74, 74, 74, 74, 94, 94, 94, 94, 97, 97, 103, 103, 104, 104, 104, 104, 127, 127, 127, 127, 134, 134, 134, 134, 134, 134, 137, 137], "ζ = 1": [42, 42, 42, 42, 47, 47, 47, 47, 47, 47, 60, 60, 74, 74, 74, 74, 74, 74, 109, 109, 109, 109, 109, 109, 113, 113, 113, 113, 118, 118, 118, 118, 118, 118, 121, 121, 132, 132, 132, 132, 132, 132]}}, "density_of_states": {"bin_width_cm-1": 10, "percent_of_modes": [0, 0, 1, 4, 6, 11, 13, 8, 0, 9, 10, 10, 14, 14]}, "mean_frequency_cm-1": 92, "mean_frequency_by_element_cm-1": {"Nd": 80, "Te": 100}, "debye_temperature_of_the_mean_frequency_K": 176, "widest_gap_cm-1": 12, "branch_groups": [{"branches": 18, "range_cm-1": [0, 81], "kinetic_energy_percent": {"Nd": 63, "Te": 37}}, {"branches": 24, "range_cm-1": [93, 137], "kinetic_energy_percent": {"Te": 72, "Nd": 28}}], "zero_point_energy_meV_per_atom": 17.1, "vibrational_free_energy_meV_per_atom": {"50 K": 15, "100 K": 7, "200 K": -24, "298 K": -68, "600 K": -246, "1000 K": -543}, "vibrational_entropy_J_per_K_mol_atoms": {"50 K": 9.1, "100 K": 21.8, "200 K": 37.7, "298 K": 47.4, "600 K": 64.7, "1000 K": 77.4}, "isochoric_heat_capacity_J_per_K_mol_atoms": {"50 K": 14.5, "100 K": 21.3, "200 K": 24.0, "298 K": 24.5, "600 K": 24.8, "1000 K": 24.9}, "isochoric_specific_heat_at_298_K_J_per_g_K": 0.182, "mean_on_site_force_constant_N_per_m": {"Nd": 64, "Te": 83}, "rms_displacement_along_one_axis_at_298_K_Å": {"Nd": 0.118, "Te": 0.101}, "rms_displacement_along_one_axis_at_0_K_Å": {"Nd": 0.042, "Te": 0.039}}, "structure": {"cell": {"a": 9.501}, "sites": [["Nd", "12a", 0.375, 0, 0.25], ["Te", "16c", 0.0743, 0.0743, 0.0743]], "relaxed_in": "r²SCAN+rVV10", "starting_structure": "a measured one from the Crystallography Open Database"}, "ground_state": {"method": "r²SCAN+rVV10", "program": "our DFT code", "energy_above_hull_meV_per_atom": 41, "magnetic_order_without_4f_moments": "none"}, "notes_on_the_results": {"notes": ["The zone's boundary is listed only where a wave doubles the cell. The softest mode there has 58% of its kinetic energy on Nd and 42% on Te, and moves the atoms mostly across the wavevector. Nd moves furthest."]}, "run_times": {"this_property": ["Our DFT code, r²SCAN+rVV10 single point (14 atoms, 6×6×6 k-mesh): 98 s on 4 vCPUs (Intel Xeon).", "Our DFT code, r²SCAN+rVV10 single point, 17 runs: from 1.7 min (14 atoms, 6×6×6 k-mesh) to 7.2 min (28 atoms, 108 k-points) on 16 vCPUs, summing to 73 min.", "phonopy, phonon spectrum and thermal properties from given force constants (14 atoms): 2 s on 4 vCPUs (AMD EPYC).", "phonopy, phonon density of states from given force constants (14 atoms): 2 s on 4 vCPUs (AMD EPYC).", "phonopy, phonon dispersion from given force constants (14 atoms): 2 s on 4 vCPUs (AMD EPYC).", "Together these used 19 vCPU-hours."]}}